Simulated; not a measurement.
{"formula": "Sr3TeS2", "space_group": "Immm", "property": "self-trapping of a carrier as a small polaron", "of": {"carrier": "electron"}, "method": {"name": "r²SCAN+rVV10 supercell at one k-point, searched from several distortions in PBEsol, with the carrier's self-interaction avoided by taking its energy from an orbital of the distorted, neutral cell and its forces from a run with a twentieth of it", "program": "VASP 6.6.1, with our DFT code for the permittivities", "known_error": "In 34 cases in oxides and halides, of which only three were free holes, it agreed with measurement on whether a carrier traps itself."}, "notes": ["A starting distortion around a single atom was calculated for Sr, and for no other element.", "The values leave out spin–orbit coupling.", "The remaining notes are on the crystal's structure and ground state.", "The gap in r²SCAN+rVV10 is typically 20 to 30% too narrow, by our tests.", "With spin–orbit coupling a gap in r²SCAN+rVV10 is usually too narrow, so it needn't be nearer the real one than the gap without."], "values": {"trapping_energy_eV": 0.0}, "structure": {"cell": {"a": 4.384, "b": 6.296, "c": 13.246}, "sites": [["Sr", "2a", 0, 0, 0], ["Sr", "4i", 0, 0, 0.3176], ["Te", "2d", 0.5, 0, 0.5], ["S", "4j", 0.5, 0, 0.165]], "relaxed_in": "r²SCAN+rVV10", "starting_structure": "a calculated one from the Alexandria database"}, "ground_state": {"method": "r²SCAN+rVV10", "program": "our DFT code", "energy_above_hull_meV_per_atom": 55, "magnetic_order": "none"}, "notes_on_the_results": {"notes": ["The supercell has 48 atoms, and its images lie 10.8 Å apart. In that cell, at one mean-value k-point, away from Γ, VASP relaxed three starting distortions with PBEsol, in which none bound the electron, and then the likeliest of them with r²SCAN+rVV10. In r²SCAN+rVV10, at that k-point, the undistorted cell's lowest empty orbital is 94% on Sr and 6% on Te, counting only what lies within spheres about the atoms, which would miss much of it if it is s-like.", "No self-trapped electron was found. From the likeliest starting structure it spread too far to count as localised in both functionals, even when the forces that it exerts on the atoms were artificially increased. So the trapping energy is given as 0. A large polaron, wider than the cell, isn't ruled out."]}, "run_times": {"this_property": ["Our DFT code, r²SCAN single point, 2 runs (6 atoms): 6 s (48 k-points) and 10 s (192 k-points) on 4 vCPUs (AMD EPYC).", "Our DFT code, r²SCAN single point with band energies, 2 runs (6 atoms, 48 k-points): 8 s (bands at 24 k-points) and 13 s (bands at 78 k-points) on 4 vCPUs (AMD EPYC).", "Our DFT code, r²SCAN DFPT Γ-point phonons, permittivity and Born charges with their ground state (6 atoms, 72 k-points, further k-points of its own for the field's response): 37 s on 16 vCPUs (Intel Xeon)."]}}